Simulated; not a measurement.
{"formula": "LaLuCu2O2S2", "space_group": "P4mm", "property": "spin–orbit splittings at the band edges", "method": {"name": "r²SCAN with spin–orbit coupling", "program": "dft", "known_error": "In our tests on 11 semiconductors with no atom heavier than tellurium, r²SCAN's split-off energies were typically 5% under the measured ones (in Carrier and Wei, arXiv:cond-mat/0403409), while its gaps are usually too narrow, and its spin splittings have had only one test against measurement (Sakano et al., arXiv:1205.3005)."}, "notes": ["The bands, and so the gap, were made self-consistent with spin–orbit coupling, with no atom moved.", "r²SCAN puts lutetium's filled 4f level too high, so it may form the valence top here or mix into it, where a real crystal's doesn't.", "The remaining notes are on the crystal's structure and ground state.", "r²SCAN binds monovalent Cu in oxides too weakly against divalent Cu and the metal, by about 0.1 eV for each Cu atom in our test against measurement. So it makes Cu₂O unstable against CuO and Cu, though the real one is stable.", "r²SCAN puts Cu's and Ag's filled d levels too high, so such a compound's gap is typically 0.6 to 1.1 eV too narrow, and can close."], "values": {"r²SCAN_gap_without_the_coupling_eV": 1.7, "r²SCAN_gap_with_the_coupling_eV": 1.7, "valence_top_at": "Γ", "conduction_bottom_at": "Γ", "valence_spin_splitting_meV": 0, "valence_spin_splitting_coefficient_α_eV_Å": "under 0.05", "conduction_spin_splitting_meV": 0, "conduction_spin_splitting_coefficient_α_eV_Å": 0.2}, "structure": {"cell": {"a": 3.868, "c": 8.406}, "sites": [["La", "1a", 0, 0, 0], ["Lu", "1b", 0.5, 0.5, 0.2824], ["Cu", "2c", 0.5, 0, 0.6357], ["O", "2c", 0.5, 0, 0.1605], ["S", "1a", 0, 0, 0.4751], ["S", "1b", 0.5, 0.5, 0.8109]], "relaxed_in": "r²SCAN", "starting_structure": "a calculated one from the Open Quantum Materials Database"}, "ground_state": {"method": "r²SCAN", "program": "dft", "energy_above_hull_meV_per_atom": 50, "magnetic_order": "none"}, "notes_on_the_results": {"notes": ["Without the coupling, neither edge is a threefold level that lies clear of the other bands, so no split-off energy is given.", "Spins at the valence edge: the band's two branches lie within 1 meV of each other. Near Γ they have no splitting that is linear in k, or one with a coefficient under 0.05 eV Å. The fit gives about 0.030, which is too small to be resolved here.", "Spins at the conduction edge: the band's two branches lie within 1 meV of each other. Near Γ they part by 2αk, with a linear coefficient α of 0.20 eV Å across [0 0 1] and next to nothing along it. The spins circle round the point at right angles to k, in Rashba's pattern. Their component along any one axis makes up at most 50% of their squared length, with each direction of k weighted by its splitting squared. Rashba's pattern makes up 100% of the spins' squared length, with the same weights."]}, "run_times": {"this_property": ["r²SCAN+SOC single point with band energies (8 atoms, 72 k-points, with a search for the band edges over many further k-points): 20 s on 16 vCPUs (Intel Xeon)."]}}